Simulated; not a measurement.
{"formula": "Sr3ZnCoO6", "space_group": "C2/c", "property": "dielectric response", "method": {"name": "r²SCAN+U (U = 2.3 eV on Co) finite displacements for the vibrations and the Born charges, by forces and Berry phases, and PBEsol+U (U = 3.32 eV on Co) perturbation theory for the electronic permittivity, at 0 K, in its magnetic order", "program": "dft", "known_error": "In our tests on magnetic insulators, nearly all with a U, PBEsol's electronic permittivity on its own structures was typically 17% above the measured one (17 crystals, whose mean errors ran from 5 to 40%), and in CrN, where it stood in as it does here, both permittivities were about 35% above those of one measured film."}, "notes": ["The indices and the reflectance, at normal incidence, hold well below the gap and above the vibrations, and the polarisability is by Clausius and Mossotti's relation. A single permittivity is a mean over directions, and the single index and the reflectance follow from the mean electronic permittivity. The principal indices are listed lowest first, and the birefringence is their spread.", "Tensors have x along a and y in the plane of a and b, and a Born tensor is that of the atom at its site's listed position, with a row for each direction of the field. An element's sites are numbered in the structure's order.", "The listed frequencies are harmonic, at Γ and transverse, with each degenerate set given once. Stability away from Γ wasn't calculated.", "The remaining notes are on the crystal's structure and ground state.", "The crystal's structure is within 0.1 Å of space group R-3c.", "In our tests on oxides, the gap in r²SCAN with a U missed measured ones by 0.5 eV on average, and was about as often too wide as too narrow.", "r²SCAN+U can choose the wrong magnetic order, or give one to a crystal that really has none.", "With a U, an order of the d orbitals can distort a crystal far more than it really does."], "caution": "Some of these results are doubtful; see the notes after them.", "values": {"static_permittivity": 14.2, "electronic_permittivity": 5.39, "ionic_permittivity": 8.84, "refractive_index": 2.32, "principal_refractive_indices": [2.232, 2.259, 2.467], "birefringence": 0.234, "reflectance_below_the_gap": 0.158, "electronic_polarisability_Å3_per_formula_unit": 20.1, "static_permittivity_tensor": [[14.7, 0, 1.2], [0, 13.8, 0], [1.2, 0, 14.1]], "electronic_permittivity_tensor": [[5.74, 0, 0.51], [0, 5.1, 0], [0.51, 0, 5.33]], "born_charges_e": [{"site": "Sr1", "mean": 2.64, "tensor": [[2.93, 0, -0.42], [0, 2.66, 0], [-0.43, 0, 2.33]]}, {"site": "Sr2", "mean": 2.63, "tensor": [[2.23, 0.18, -0.17], [0.22, 2.89, 0.37], [-0.17, 0.28, 2.76]]}, {"site": "Zn", "mean": 2.09, "tensor": [[2.85, 0, 1.2], [0, 1.25, 0], [1.16, 0, 2.18]]}, {"site": "Co", "mean": 2.8, "tensor": [[3.31, 0.02, 0.3], [0.01, 2.65, 0.2], [0.39, 0.24, 2.42]]}, {"site": "O1", "mean": -2.16, "tensor": [[-2.85, 0.66, 0.22], [0.54, -1.89, -0.18], [0.04, -0.24, -1.73]]}, {"site": "O2", "mean": -2.15, "tensor": [[-2.12, -0.61, -0.35], [-0.51, -2.61, -0.26], [-0.39, -0.46, -1.72]]}, {"site": "O3", "mean": -2.09, "tensor": [[-1.81, 0.02, -0.24], [-0.15, -1.68, 0.48], [-0.04, 0.46, -2.78]]}], "infrared_active_frequencies_cm-1": [123, 124, 127, 137, 139, 155, 172, 173, 176, 203, 207, 219, 222, 258, 264, 281, 308, 319, 337, 387, 389, 406, 410, 438, 438, 462, 484, 490, 500, 526, 534, 535, 546], "permittivity_that_each_adds": [0.01, 0.0, 0.04, 0.08, 0.09, 0.15, 0.04, 0.07, 0.08, 0.72, 0.91, 1.13, 1.28, 2.17, 0.0, 0.06, 0.01, 0.0, 0.01, 0.0, 0.01, 0.06, 0.04, 0.18, 0.15, 0.13, 0.24, 0.39, 0.38, 0.02, 0.2, 0.04, 0.14], "other_optical_frequencies_cm-1": [109, 109, 119, 122, 133, 135, 164, 166, 175, 193, 194, 202, 209, 224, 231, 241, 252, 262, 387, 395, 418, 428, 430, 450, 465, 489, 502, 504, 593, 606], "highest_polar_longitudinal_frequency_cm-1": 609}, "structure": {"cell": {"a": 9.02, "b": 9.495, "c": 6.632, "beta": 93.65}, "sites": [["Sr", "4e", 0, 0.1143, 0.25], ["Sr", "8f", 0.1827, 0.4318, 0.3858], ["Zn", "4e", 0, 0.7476, 0.25], ["Co", "4c", 0.25, 0.25, 0], ["O", "8f", 0.0702, 0.3441, 0.0441], ["O", "8f", 0.1321, 0.0929, 0.9143], ["O", "8f", 0.2231, 0.3151, 0.7237]], "relaxed_in": "r²SCAN+U (U = 2.3 eV on Co)", "starting_structure": "a measured one from the Crystallography Open Database"}, "ground_state": {"method": "r²SCAN+U", "program": "dft", "energy_above_hull_meV_per_atom": 0, "magnetic_order": "antiferromagnetic", "kind_of_order_is_decided_in_this_method": false}, "notes_on_the_results": {"notes": ["Perturbation theory here doesn't take r²SCAN with spin, so the electronic permittivity is PBEsol+U's, on the same structure. HSE06 gave no electronic permittivity. The response to a field didn't converge with the k-points of our usual mesh, and no finer one was run. So PBEsol stood in for HSE06, with a U of 3.32 eV on Co. In our tests PBEsol+U's value was 8 to 34% above HSE06's in seven magnets, and 81% in one with a narrow gap, so it doesn't compare well with another crystal's in HSE06.", "Of the 8.84 that the ions add to the mean permittivity, 2.17 comes from the vibration at 258 cm⁻¹ (kinetic energy 41% O, 38% Zn and 13% Co), 1.28 from that at 222 cm⁻¹ (50% Sr, 31% O and 18% Co) and 1.13 from that at 219 cm⁻¹ (53% Sr, 29% O and 18% Co). The lowest vibration that adds 0.1 or more is at 155 cm⁻¹ (49% Zn and 37% Sr), and adds 0.15. The polar vibrations' mean frequency, weighted by what each adds and taken over inverse squares, is 240 cm⁻¹.", "The lowest optical vibration's kinetic energy is 69% Zn and 27% Sr, and the highest one's 100% O.", "The structure's symmetry forbids piezoelectricity.", "For comparison, the crystal was relaxed again and calculated wholly in PBEsol, with a U of 3.32 eV on Co. Its volume there is 1.9% smaller. That gives a mean electronic permittivity of 5.44 and a static one of 14.8, with the lowest vibration at 105 cm⁻¹. That relaxation, and any run in PBEsol with phonons or Berry phases, count in this record's times, but not in its values.", "A separate calculation in HSE06, on the structure that is given, and free to go on to a finer k-mesh, gave a mean electronic permittivity of 4.41.", "The remaining notes are on the crystal's structure and ground state.", "The crystal's relaxation began in space group R-3c with 22 atoms in the primitive cell, and didn't keep that symmetry.", "The magnetic order is undecided, since the lowest states are too close to rank with confidence."]}, "run_times": {"this_property": ["r²SCAN+U finite-difference Γ-point phonons with their ground state (22 atoms, 54 k-points, spin-polarised): 78 min on 16 vCPUs (AMD EPYC).", "r²SCAN+U single point with Berry-phase polarisation, 34 runs (22 atoms, 5×5×5 k-mesh, spin-polarised): 3.1 to 5.0 min each on 16 vCPUs, summing to 2.3 h.", "HSE06 single point (22 atoms, 16 k-points, spin-polarised): 23 min on 16 vCPUs (AMD EPYC).", "HSE06 DFPT permittivity and Born charges with their ground state (22 atoms, 16 k-points, spin-polarised): 26 min on 32 vCPUs (AMD EPYC).", "PBEsol+U single point, 6 runs (22 atoms, spin-polarised): from 10 s (24 k-points, light settings) to 29 s (36 k-points) on 4 vCPUs (AMD EPYC), summing to 1.8 min.", "PBEsol+U single point (22 atoms, 128 k-points, spin-polarised): 27 s on 16 vCPUs (AMD EPYC).", "PBEsol+U search for the lowest filling of the orbitals, 3 runs (22 atoms, 12 k-points, spin-polarised, light settings): 16 to 95 s each on 4 vCPUs (AMD EPYC), summing to 2.1 min.", "PBEsol+U single point with band energies, 4 runs (22 atoms, spin-polarised): from 36 s (128 k-points, bands at 81 k-points) to 52 s (128 k-points, bands at 146 k-points) on 16 vCPUs (AMD EPYC), summing to 3.0 min.", "PBEsol+U DFPT permittivity and Born charges with their ground state (22 atoms, 96 k-points, 384-point k-mesh for the field's response in a reduced basis, spin-polarised): 7.4 min on 32 vCPUs (AMD EPYC).", "PBEsol+U relaxation, 2 runs (22 atoms, spin-polarised): 23 s (36 k-points, 7 steps) and 42 s (144 k-points, 2 steps) on 16 vCPUs (AMD EPYC).", "PBEsol+U DFPT Γ-point phonons, permittivity and Born charges with their ground state (22 atoms, 96 k-points, 384-point k-mesh for the field's response in a reduced basis, spin-polarised): 65 min on 32 vCPUs (AMD EPYC).", "Together these used 117 vCPU-hours."]}}